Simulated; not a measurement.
{"formula": "Na4BaHg3F12", "space_group": "Im-3", "property": "refractive index and optical absorption", "method": {"name": "r²SCAN by independent particles, moved to HSE06's gap, without excitons, local fields, phonons or spin–orbit coupling", "program": "dft", "known_error": "In our tests on 54 crystals with direct gaps over 1.2 eV, it missed the refractive index measured below the gap by 3% on average, while Abbe numbers were about a quarter too high, and absorption near the edge was often only half the measured."}, "notes": ["If p, d or f levels of Hg form a band edge, spin–orbit coupling mixes them, which can brighten a weak or forbidden transition, though not one that parity forbids.", "The onsets rest on HSE06's gap, which is too narrow in such halides, and leave out excitons, which lower a real edge and so take back part of that error. In our tests on five, that gap lay from 1.5 eV under the measured edge of absorption to 0.3 above it.", "The remaining notes are on the crystal's structure and ground state.", "The gap of a halide in r²SCAN is typically 25 to 35% too narrow, by our tests."], "caution": "Some of these results are doubtful; see the notes after them.", "structure": {"cell": {"a": 8.342}, "sites": [["Na", "8c", 0.25, 0.25, 0.25], ["Ba", "2a", 0, 0, 0], ["Hg", "6b", 0, 0.5, 0.5], ["F", "24g", 0, 0.1722, 0.2984]], "relaxed_in": "r²SCAN", "starting_structure": "a calculated one from the Alexandria database"}, "values": {"refractive_index_at_long_wavelengths": 1.58, "electronic_permittivity": 2.49, "refractive_index_at_589_nm": 1.6, "abbe_number": 44, "onset_of_direct_absorption_at_1_per_μm_eV": 4.81, "onset_above_band_gap_eV": 0.76, "onset_of_direct_absorption_at_10_per_μm_eV": 5.77, "direct_absorption_at_589_nm_per_μm": 0, "efficiency_of_an_ideal_solar_cell_0.5_μm_thick_by_direct_absorption_percent": 0.0}, "ground_state": {"method": "r²SCAN", "program": "dft", "energy_above_hull_meV_per_atom": 19, "magnetic_order": "none"}, "notes_on_the_results": {"notes": ["Every transition is moved up by 1.30 eV, which makes the least direct gap 4.07 eV, as in HSE06. The band gap in HSE06 is 4.05 eV, and without phonons nothing is absorbed between the two.", "The transition across r²SCAN's least direct gap, at Γ, is forbidden or nearly so: its Kane energy 2|p|²/m is under 0.01 eV. The first transition at that point whose mean Kane energy is 1 eV or more lies 1.44 eV higher.", "Direct absorption that is under 1 per μm, but can still matter in a thick piece, begins at the least direct gap of 4.07 eV.", "Up to 11 eV, the mean ε₂, smoothed by 0.1 eV, has peaks of 2.1 at 7.7 eV, 2.1 at 8.6 eV and 2.1 at 10.4 eV.", "Spin–orbit coupling, which is left out, narrows the least direct gap by 0.09 eV, and may move the onsets by as much."]}, "run_times": {"this_property": ["HSE06 single point with band energies (20 atoms, 32 k-points, bands at 1 k-point): 13 s on 16 vCPUs (AMD EPYC).", "r²SCAN single point with independent-particle optics (20 atoms, 4×4×4 k-mesh, 162 bands, k·p interpolation between the k-points): 67 s on 4 vCPUs (Intel Xeon).", "r²SCAN single point with independent-particle optics (20 atoms, 4×4×4 k-mesh, 1 k-point for the optics, 38 empty bands): 19 s on 4 vCPUs (Intel Xeon).", "Together these used 9.2 vCPU-minutes."]}}